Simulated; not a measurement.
{"formula": "BaFeRhO6", "space_group": "P312", "property": "refractive index and optical absorption", "method": {"name": "r²SCAN+U by independent particles, moved to HSE06's gap, without excitons, local fields, phonons or spin–orbit coupling", "program": "dft", "known_error": "We have no test on magnets, and in our tests on 54 other crystals with direct gaps over 1.2 eV, it missed the refractive index measured below the gap by 3% on average."}, "notes": ["The onsets share the error of HSE06's gap. In our tests on 44 magnetic insulators of 3d metals, HSE06 missed the measured gap, mostly an edge of absorption, by 0.7 eV on average, and was usually too wide.", "The remaining notes are on the crystal's structure and ground state.", "r²SCAN+U can choose the wrong magnetic order, or give one to a crystal that really has none."], "caution": "Some of these results are doubtful; see the notes after them.", "values": {"refractive_index_at_long_wavelengths": 2.65, "electronic_permittivity": 7.02, "refractive_index_at_589_nm": 3.0, "refractive_index_at_589_nm_by_polarisation": {"across c": 3.08, "along c": 2.84}, "birefringence_at_long_wavelengths": 0.359, "birefringence_at_589_nm": 0.246, "abbe_number": null, "onset_of_direct_absorption_at_1_per_μm_eV": 1.8, "onset_above_band_gap_eV": 0.03, "onset_of_direct_absorption_at_10_per_μm_eV": 1.96, "direct_absorption_at_589_nm_per_μm": 1.2, "efficiency_of_an_ideal_solar_cell_0.5_μm_thick_by_direct_absorption_percent": 25.3}, "structure": {"cell": {"a": 5.095, "c": 5.671}, "sites": [["Ba", "1a", 0, 0, 0], ["Fe", "1d", "1/3", "2/3", 0.5], ["Rh", "1f", "2/3", "1/3", 0.5], ["O", "6l", 0.0119, 0.3965, 0.6872]], "relaxed_in": "r²SCAN+U (U = 2.5 eV on Fe)", "starting_structure": "a calculated one from the Alexandria database"}, "ground_state": {"method": "r²SCAN+U", "program": "dft", "energy_above_hull_meV_per_atom": 84, "magnetic_order": "antiferromagnetic"}, "notes_on_the_results": {"notes": ["Every transition is moved up by 1.14 eV, which makes the least direct gap 1.78 eV, as in HSE06. That is also its band gap, to within 0.02 eV.", "The transition across r²SCAN+U's least direct gap is forbidden or nearly so: its Kane energy 2|p|²/m is under 0.01 eV. No transition at that point up to 3.0 eV higher has a mean Kane energy of 1 eV.", "Some polarisation reaches 1 per μm at 1.79 eV, and at 1.96 eV all of them do, a spread of 0.16 eV. By axis, it is first reached at 1.79 eV across c and 1.96 eV along c.", "Up to 9 eV, the mean ε₂, smoothed by 0.1 eV, has peaks of 1.9 at 2.0 eV, 5.2 at 2.4 eV, 10 at 3.3 eV and 7.2 at 6.4 eV.", "Light of 589 nm lies above the direct gap, so the index there is the real part of a complex one, which we haven't tested and which can change fast with the wavelength. The mean index doesn't rise from 656 nm to 486, where it is 3.25 and 3.23, so it has no Abbe number.", "Sunlight (AM1.5G) offers 20.5 mA/cm² above the band gap of 1.77 eV, of which a film 500 nm thick on a mirror, with no reflection at its front, absorbs 18.8. With only the radiative loss of a perfect absorber with that gap, a film's efficiency would be 25.3%. That is as uncertain as the absorption near the edge.", "The shift exceeds the gap that it corrects, so the strength of the absorption near the edge is uncertain. Where that absorption is strong, the index is uncertain too, even at long wavelengths. In a magnet one shift for all transitions is crude, and those within an ion's own shell, which colour many such crystals, are missing.", "HSE06 can hold up moments and open a false gap in a compound of a 4d or 5d metal that is really a metal, as many ruthenates and molybdates are.", "The remaining notes are on the crystal's structure and ground state.", "The crystal's relaxation began in space group C2 with 9 atoms in the primitive cell, and ended within 0.03 Å of the higher symmetry of space group P312.", "The crystal has moments on Rh, which has no U, and in our tests on such compounds the gap in r²SCAN+U was typically a third of HSE06's.", "The ground state leaves out spin–orbit coupling, which is strong on Rh, and can change or remove the moments, and with them the order and any gap."]}, "run_times": {"this_property": ["HSE06 single point with band energies (18 atoms, 30 k-points, bands at 7 k-points, spin-polarised): 73 s on 16 vCPUs (AMD EPYC).", "r²SCAN+U single point with independent-particle optics (18 atoms, 180 k-points, 164 bands, k·p interpolation between the k-points, spin-polarised): 1.8 min on 16 vCPUs (AMD EPYC).", "r²SCAN+U single point with independent-particle optics (18 atoms, 180 k-points, 1 k-point for the optics, 54 empty bands, spin-polarised): 54 s on 16 vCPUs (AMD EPYC).", "Together these used 63 vCPU-minutes."]}}